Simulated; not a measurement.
{"formula": "BaLa2(Te3O8)(TeO3)2", "space_group": "C2/c", "property": "relaxed structure and formation energy", "method": {"name": "r²SCAN", "program": "our DFT code", "known_error": "On oxides and halides in our tests, it missed measured formation enthalpies by 0.07 eV per atom and volumes by 1% on average. Its competing phases and elements may have used any of our builds. Put on one zero, their energies agreed within 0.13 meV per atom in nine of ten, but about one magnetic run in fifty ended in another state."}, "notes": ["A learned potential took the relaxation's first steps, and DFT finished it. No distortion of lower symmetry was looked for, except any that an order of spins or orbitals brings, so the crystal may be unstable against one.", "The values with spin–orbit coupling rest on a further run, with no atom moved. All the others leave it out. In our tests on six compounds, our DFT code and VASP differed by 0.01 eV per atom on average in the coupling's effect on the formation energy.", "The hull is built from a list of measured and predicted phases of these elements, in the same method. Most of those were relaxed by a learned potential and then loosely by DFT, which in a few left the potential's cell as it was.", "A label such as Te1 counts that element's sites, in the structure's order.", "The formation energy is relative to bcc Ba, double hcp La, trigonal Te and O₂ molecules.", "Our list of phases has no other structure of this formula, so none was compared.", "The gap in r²SCAN is typically 20 to 30% too narrow, by our tests."], "structure": {"cell": {"a": 19.132, "b": 6.056, "c": 13.326, "beta": 107.97}, "sites": [["Ba", "4c", 0.25, 0.25, 0], ["La", "8f", 0.1746, 0.2251, 0.6692], ["Te", "4e", 0, 0.7063, 0.25], ["Te", "8f", 0.0541, 0.2521, 0.03], ["Te", "8f", 0.1423, 0.2455, 0.3397], ["O", "8f", 0.0599, 0.0987, 0.7071], ["O", "8f", 0.0647, 0.4639, 0.587], ["O", "8f", 0.0819, 0.2891, 0.9052], ["O", "8f", 0.1489, 0.1621, 0.1087], ["O", "8f", 0.1683, 0.2405, 0.4857], ["O", "8f", 0.2015, 0.4836, 0.3202], ["O", "8f", 0.2118, 0.0307, 0.3291]], "relaxed_in": "r²SCAN", "before_relaxation": {"source": "a calculated one from the Materials Project", "space_group": "C2/c", "cell": {"a": 19.427, "b": 6.097, "c": 13.428, "beta": 107.79}, "sites": [["Ba", "4c", 0.25, 0.25, 0], ["La", "8f", 0.1742, 0.2222, 0.6683], ["Te", "4e", 0, 0.7116, 0.25], ["Te", "8f", 0.0541, 0.2532, 0.0295], ["Te", "8f", 0.1434, 0.2465, 0.3394], ["O", "8f", 0.0601, 0.0918, 0.7067], ["O", "8f", 0.0649, 0.4617, 0.5883], ["O", "8f", 0.0822, 0.2906, 0.9045], ["O", "8f", 0.1482, 0.1599, 0.1077], ["O", "8f", 0.1683, 0.2409, 0.4862], ["O", "8f", 0.2025, 0.4855, 0.3195], ["O", "8f", 0.2127, 0.0306, 0.3286]]}}, "values": {"formation_energy_eV_per_atom": -2.014, "energy_above_hull_meV_per_atom": 0, "cohesive_energy_eV_per_atom": 4.79, "band_gap_eV": 3.71, "gap_is_direct": false, "least_direct_gap_eV": 3.93, "density_g_per_cm3": 5.77, "volume_Å3_per_atom": 16.69, "magnetic_order": "none", "formation_energy_with_spin_orbit_eV_per_atom": -2.003, "band_gap_with_spin_orbit_eV": 3.68, "least_direct_gap_with_spin_orbit_eV": 3.9, "dimensions_of_bonding": 3, "is_polar": false, "nearest_neighbours_Å": {"Te–O": 1.85, "La–O": 2.41, "Ba–O": 2.75}, "neighbours": {"Ba": "12 O at 2.75 to 3.44 Å", "La": "8 O at 2.41 to 2.65 Å", "Te1": "4 O (2 at 1.86 and 2 at 2.18 Å, the nearest two 101° apart)", "Te2 and Te3": "3 O at 1.85 to 1.91 Å [TeO₃ trigonal pyramid]", "O1 and O2": "1 Te at 1.86 to 1.87 Å and 1 La at 2.51 to 2.52 Å", "O3": "2 Te at 1.91 and 2.18 Å (121° apart) and 1 Ba at 3.08 Å", "O4": "1 Te at 1.87 Å, 1 La at 2.48 Å and 1 Ba at 2.80 Å", "O5": "1 Te at 1.85 Å, 1 La at 2.41 Å and 2 Ba at 3.33 and 3.44 Å", "O6 and O7": "1 Te at 1.90 Å, 2 La at 2.55 to 2.65 Å and 1 Ba at 2.75 to 2.80 Å"}, "lowest_mixture_of_other_formulas": [{"formula": "La2Te4O11", "space_group": "C2/c", "share_of_atoms": 0.67, "formation_energy_eV_per_atom": -1.98, "structure_is_from": "the Materials Project"}, {"formula": "Ba3Te4O11", "space_group": "P-1", "share_of_atoms": 0.273, "formation_energy_eV_per_atom": -1.95, "structure_is_from": "the Materials Project"}, {"formula": "La2TeO6", "space_group": "P2_12_12_1", "share_of_atoms": 0.054, "formation_energy_eV_per_atom": -2.741, "structure_is_from": "the Materials Project"}, {"formula": "Te", "share_of_atoms": 0.003}], "energy_above_that_mixture_meV_per_atom": -7}, "notes_on_the_results": {"notes": ["Through its 12 O, Ba shares faces with 2 La, edges with 2 Ba, 4 La and 6 Te, and corners with 2 Te. Through its 8 O, La shares a face with 1 Ba, edges with 2 Ba, 2 La and 1 Te, and corners with 6 Te. Through its 4 O, Te1 shares corners with 2 Ba, 2 La and 2 Te (Te–O–Te 121°). Through its 3 O, Te2 shares an edge with 1 Ba, and corners with 2 La and 1 Te (Te–O–Te 121°). Through its 3 O, Te3 shares edges with 2 Ba and 1 La, and corners with 3 La.", "The relaxed crystal is itself among the listed phases, one from the Materials Project, and the Materials Project or the COD lists a sample in its space group.", "No moments survive from a start with parallel spins.", "The band gap is indirect, from Γ to a point near k = (0.05, 0.49, −0.04). The least direct gap lies at a point near k = (0, 0.13, 0). Here k is in the reciprocal axes of the conventional cell."]}, "run_times": {"relaxation_and_ground_state": ["The learned potential PET-MAD, first guess at the structure, which DFT may not use (44 atoms): 16 s on 4 vCPUs (AMD EPYC).", "Our DFT code, r²SCAN single point, 2 runs (44 atoms): 17 s (16 k-points, spin-polarised) and 22 s (60 k-points) on 16 vCPUs (AMD EPYC).", "Our DFT code, r²SCAN single point (44 atoms, 12 k-points): 30 s on 4 vCPUs (AMD EPYC).", "Our DFT code, r²SCAN relaxation (44 atoms, 16 k-points, 8 steps): 27 s on 16 vCPUs (AMD EPYC).", "Our DFT code, r²SCAN single point with band energies, 4 runs (44 atoms, 16 k-points): from 18 s (bands at 17 k-points) to 40 s (bands at 51 k-points) on 16 vCPUs (AMD EPYC), summing to 1.7 min.", "Our DFT code, r²SCAN+SOC single point with band energies (44 atoms, 12 k-points, bands at 12 k-points): 50 s on 16 vCPUs (AMD EPYC).", "Together these used 62 vCPU-minutes."]}}